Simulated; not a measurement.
{"formula": "Sc2CF2", "space_group": "P-3m1", "property": "point defect", "of": {"defect": "P on C's site"}, "method": {"name": "HSE06 supercell at one k-point, with the atoms held where r²SCAN+rVV10 left them after a search in PBEsol, and corrected for its size", "program": "VASP 6.6.1, with our DFT code for the band gap and the permittivities, and pydefect 0.10.1 for the correction"}, "notes": ["Charges from +1 to −1 were calculated, in a supercell of 90 atoms whose images lie 9.9 Å apart. There, at one mean-value k-point, away from Γ, VASP relaxed ten defect structures with PBEsol, and then, with r²SCAN+rVV10, the best at each charge that the defect held. A relaxation stops, often at its first step in the second functional, once it is predicted to gain under 4 meV more in the first or 8 meV in the second, and that gain is counted. One that runs out of steps may have up to 50 meV left. The size correction (after Kumagai and Oba) uses a static permittivity of 10 to 31 by axis.", "Only the nearest neighbours are listed, so longer bonds may be left out.", "The remaining notes are on the crystal's structure and ground state.", "The gap in r²SCAN+rVV10 is typically 20 to 30% too narrow, by our tests."], "caution": "Some of these results are doubtful; see the notes after them.", "values": {"host_band_gap_eV": 1.85, "stable_charges": [1, 0], "transition_levels": [{"charges": "+1/0", "above_valence_band_eV": null, "below_conduction_band_eV": null}]}, "structure": {"cell": {"a": 3.302, "c": 6.435}, "sites": [["Sc", "2d", "1/3", "2/3", 0.1954], ["C", "1a", 0, 0, 0], ["F", "2d", "1/3", "2/3", 0.6367]], "relaxed_in": "r²SCAN+rVV10", "starting_structure": "a calculated one from the Open Quantum Materials Database"}, "ground_state": {"method": "r²SCAN+rVV10", "program": "our DFT code", "energy_above_hull_meV_per_atom": 0, "magnetic_order": "none"}, "notes_on_the_results": {"notes": ["VASP then ran HSE06 on three of the defect's structures and on the perfect cell, with the atoms held. Those are the states that were stable in r²SCAN or might become so, and the hybrid hasn't tested any other charge. The valence-band top is the perfect cell's highest level, moved by r²SCAN's step from its k-point to the true top, and the gap of 1.9 eV is HSE06's by our DFT code.", "A carrier is widely spread in the hybrid. In so small a cell its exchange with itself and the size correction then make its level too deep, so that isn't settled.", "As the Fermi level rises through the gap, the defect's charge goes from +1 to 0. (+1/0) isn't settled, and came out 1.69 eV above the valence-band top and 0.16 eV below the conduction-band bottom. No negative state was found to be stable in the gap (though the crossing (0/−1) lies only 0.13 eV inside the conduction band).", "Counting from the valence-band top, the study from r²SCAN+rVV10's energies, in the same gap, has (+1/0) at 1.84 eV.", "At a charge of +1, it has 6 Sc at 2.46 Å, where C had 6 Sc at 2.28 Å. At a charge of 0, with one unpaired electron, it has 6 Sc at 2.46 Å, where C had 6 Sc at 2.28 Å.", "At a charge of 0 a carrier has a wide orbital, which in so small a cell gains up to 0.12 eV too much by exchange with itself, so it may be bound that much less.", "Not every starting structure settled in the search for a distortion that traps an electron at a charge of +1, so a lower state at a charge of 0 may have been missed. At a charge of −1 the extra electrons spread widely from each of the search's usual starting structures that settled in PBEsol, whose conduction band lies too low. So four distorted starting structures were relaxed again at a k-point where that band lies 0.24 eV higher. None gave a settled structure with those electrons localised in the gap. A DX centre isn't ruled out."], "on_the_method": {"known_error": "Twenty donors' levels were 0.13 eV from measured ones on average, but the eight deeper than 0.1 eV were 0.3 off and the worst 1.2."}}, "run_times": {"this_property": ["Our DFT code, r²SCAN single point, 2 runs (5 atoms): 3 s (726 k-points) and 4 s (196 k-points) on 4 vCPUs (AMD EPYC).", "Our DFT code, r²SCAN single point with band energies, 2 runs (5 atoms, 196 k-points): 3 s (bands at 132 k-points) and 4 s (bands at 22 k-points) on 4 vCPUs (AMD EPYC).", "Our DFT code, HSE06 single point with band energies (5 atoms, 288 k-points, bands at 1 k-point): 20 s on 16 vCPUs (Intel Xeon).", "Our DFT code, r²SCAN single point with band energies (5 atoms, 375 k-points, bands at 4 k-points): 6 s on 4 vCPUs (Intel Xeon).", "Our DFT code, r²SCAN DFPT Γ-point phonons, permittivity and Born charges with their ground state (5 atoms, 288 k-points, further k-points of its own for the field's response): 47 s on 4 vCPUs (Intel Xeon).", "pydefect, finite-size charge corrections, 12 runs: 2 to 4 s each on 4 vCPUs, summing to 33 s.", "Its runs, timed or not, include those on the perfect crystal, and the semilocal search for the defect's structures."]}}